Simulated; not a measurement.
{"fragment": "Mo(N(CH3)2)2", "formula": "MoC4H12N2", "face": "Mo(110)", "about": "Part of a network of reactions for the thermal atomic layer deposition of Mo on itself. The slab was cut from the crystal at rev-vdW-DF2's lattice (a = 3.149 Å), and is 6.7 Å thick, with its lowest 50% of atoms held. In rev-vdW-DF2's tests of this slab with Cl, CO and an adatom, a finer k-mesh than the energies' moved an energy of adsorption by up to 0.03 eV (1.5%), a wider cell (where the site was the same) by 0.02 eV (0.8%), and more held layers by 0.02 eV (0.9%), where the percentages are of those energies' mean size. ", "method": "Plane-wave PAW DFT. rev-vdW-DF2 made the structures and vibrations, from starts that learned potentials proposed, and r²SCAN+rVV10, optB88-vdW and RPBE are single points on those structures. optB88-vdW is close kin to rev-vdW-DF2, so their agreement shows little, and RPBE has no dispersion, so it binds large fragments too weakly. A star marks what is adsorbed. Each fragment is alone in its cell on a clean face, where a film that grows is crowded and rough. Energies are electronic, with no zero-point energy unless they say so. The slab is Mo64, with its lowest 32 atoms held, in a cell of 1.12 nm² by 25 Å, with a dipole correction. Its k-mesh is 2×2 shifted for structures and 3×3 for energies, which are extrapolated from a Gaussian smearing of 0.2 eV. Each energy had a search for lower electronic states. rev-vdW-DF2's also tested for a magnet, and the other methods have spin only where it found one. Free molecules and solids were relaxed in rev-vdW-DF2 too, in cells and meshes of their own, and each method has one cutoff for them and the slab. Atoms count as bonded within 1.22 times the sum of their covalent radii plus 0.1 Å, and hollows of different stacking aren't told apart. Wavenumbers are with the slab held still, so by the reduced mass the stretch of a bond to one of its atoms is too low, by up to about half where that atom is much the lighter.", "search": "The learned potential PET-MAD relaxed 64 starts, which were made by docking it at random sites. It then tried 32 changes to the lowest. Another learned potential relaxed 96 more starts. DFT relaxed 2 of the proposed structures.", "known_errors": ["Against 9 binding energies of H, O and small molecules on Ru, Rh and Ir, derived from measurements, the mean absolute error was 0.33 eV (29% of the mean size) in rev-vdW-DF2, 0.49 (43%) in r²SCAN+rVV10, 0.33 (29%) in optB88-vdW and 0.29 (25%) in RPBE. In rev-vdW-DF2, all of them were too strong. RPBE's error is mostly that of NH₃ and two alkanes, which it binds too weakly or not at all. In rev-vdW-DF2, 7 differences between them of over 0.2 eV (0.61 on average) were 25% off, and 100% had the right sign. So rev-vdW-DF2 missed our pass mark (0.2 eV and 25%, with differences under 50% off and 85% right in sign). Trends between faces are barely tested. No measured case had a halogen, a precursor or a large ligand, or was on Mo or a compound.", "In all 26 whole reactions that were checked against tabulated enthalpies (of metal halides, carbonyls and RuO₄), all four methods put the way from the gaseous precursor to the film too far uphill, by a mean 1.6 to 1.9 eV a molecule (47% to 57% of the mean size). Their spread doesn't show this error, and how it's shared among the steps is unknown.", "A random 75 early fragments were searched again, about three times as hard and from another seed. In rev-vdW-DF2 that found a state over 0.1 eV lower (3% of a mean formation energy) in 6 of them, by at most 0.8 eV. The larger ones among them had had about 50 to 65 starts on PET-MAD, where later ones have 112."], "first_starts_that_became_something_else_on_PET-MAD": {"Mo(CH3NCH2)(N(CH3)2)* + H*": 1}, "formation_energy_eV": {"reaction": "Mo(solid) + 4 CH4(g) + 2 NH3(g) → Mo(N(CH3)2)2* + 5 H2(g)", "rev-vdW-DF2": 1.75, "r²SCAN+rVV10": 2.07, "optB88-vdW": 1.53, "RPBE": 4.09, "range": "2.56 eV, 108% of their mean size (0.54 eV without RPBE)", "signs": "agree"}, "in_rev-vdW-DF2": {"bonded": "Mo to 4 Mo; N to 1 Mo (×2)", "bonds_to_the_slab_Å": {"Mo1–Mo(s)": [2.45, 2.46, 2.88, 2.88], "N6–Mo(s)": [2.2], "N15–Mo(s)": [2.2]}, "own_bonds_Å": {"Mo1–N6": 2.14, "C2–N6": 1.48, "N6–C7": 1.48, "Mo1–N15": 2.14, "C11–N15": 1.48, "N15–C16": 1.48}, "bader_charge_e": -0.56, "bader_charges_e": {"Mo1": 0.53, "C2": 0.29, "N6": -1.1, "C7": 0.29, "C11": 0.29, "N15": -1.1, "C16": 0.29}, "work_function_eV": {"clean": 4.84, "with_it": 3.75}, "d_band_centre_of_the_bonded_atoms_when_clean_eV": -0.21, "largest_move_of_a_slab_atom_Å": 0.2, "wavenumbers_cm-1": "70 75 90 101 131 133 165 174 213 228 233 247 252 265 269 289 289 401 419 494 494 889 895 990 991 1053 1055 1090 1092 1104 1106 1176 1176 1363 1364 1386 1387 1400 1400 1417 1418 1418 1420 1430 1431 2851 2852 2853 2856 2901 2902 2904 2904 2971 2971 2973 2974", "poses_and_their_eV_above_it_on_the_structures_mesh": [["Mo to 4 Mo; N to 1 Mo (×2)", 0.0], ["Mo to 4 Mo; N to 1 Mo (×2)", 0.4]], "structure_Å": "Mo1 0.00 0.00 1.91; C2 1.38 -2.45 3.12; H3 1.13 -2.21 4.17; H4 2.25 -3.13 3.12; H5 0.53 -2.97 2.66; N6 1.71 -1.21 2.37; C7 2.77 -0.51 3.12; H8 2.98 0.47 2.66; H9 3.70 -1.10 3.12; H10 2.46 -0.34 4.17; C11 -1.39 2.44 3.12; H12 -0.54 2.97 2.66; H13 -2.27 3.12 3.12; H14 -1.14 2.21 4.17; N15 -1.71 1.21 2.37; C16 -2.77 0.50 3.12; H17 -3.70 1.09 3.13; H18 -2.98 -0.48 2.66; H19 -2.46 0.33 4.17; Mo(s) -0.92 -1.30 0.04; Mo(s) -1.88 1.33 0.18; Mo(s) 1.88 -1.33 0.18; Mo(s) 0.92 1.30 0.04"}, "run_times": ["a search for a fragment's poses with the learned potential PET-MAD (83 atoms): 310 s on 16 vCPUs (AMD EPYC).", "relaxations with a learned potential, and not DFT (83 atoms): 17 s on one shared H100.", "rev-vdW-DF2 relaxation of a slab, 3 runs (64 to 83 atoms): 29 to 110 s each on 16 vCPUs (AMD EPYC).", "rev-vdW-DF2 single point on a slab, with a search for lower electronic states, 3 runs (64 to 83 atoms): 20 to 281 s each on 16 vCPUs (AMD EPYC).", "r²SCAN+rVV10 single point on a slab, with a search for lower electronic states, 2 runs (64 to 83 atoms): 123 to 166 s each on 16 vCPUs (AMD EPYC).", "optB88-vdW single point on a slab, with a search for lower electronic states, 2 runs (64 to 83 atoms): 41 to 50 s each on 16 vCPUs (AMD EPYC).", "RPBE single point on a slab, with a search for lower electronic states, 2 runs (64 to 83 atoms): 37 to 45 s each on 16 vCPUs (AMD EPYC).", "rev-vdW-DF2 force constants of an adsorbate by finite differences in the DFT code, 4 runs (83 atoms): 310 to 423 s each on 16 vCPUs (AMD EPYC)."]}